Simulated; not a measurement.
{"material": "amorphous SiO₂/largely crystalline HfO₂ with an oxide layer of 75% B and 25% Ba", "family": "dipole layers between amorphous silica and largely crystalline hafnia", "design": {"dopant": "B", "codopant": "Ba", "share": 25}, "added_cations_1e14_per_cm2": {"B": 5.44, "Ba": 1.81}, "method": "Learned potentials made this structure. NEP89 quenched the two films, and PET-MAD relaxed them, and then, with every mass set to 25 u, melted the middle of the stack at 5000 K, held it at 3200 K for 4.5 ps, cooled it to 1400 K in 9 ps and then to 100 K, and relaxed it. r²SCAN at 500 eV (PAW, Γ point, dipole correction) then relaxed it for up to 12 steps, towards 0.12 eV/Å. Atoms tagged 0 stayed where the potentials put them, and those tagged 2 moved as one body. The undoped stacks' and crystalline oxides' values were calculated beforehand in the DFT code, with the same PAW files. A threshold shift is the vacuum step of a blank, which is the same stack with a layer of HfO₂, less this stack's.", "check_against_measurements": "This method missed its check: for six elements, differences between mean shifts were 0.32 V off, where 0.25 was allowed and predicting no change gives 0.44. That supports a large change's direction, and not its size. The other quantities are unchecked. No measured shift was compared for B. No measured shift was compared for Ba.", "limits": "There is no silicon channel, gate metal or fixed charge, and the layer was put at the interface by hand. The potentials have no explicit long-range electrostatics. PET-MAD's energies favour large dipoles more than r²SCAN's do, so it probably exaggerates differences between layers. The slab's free faces can set its gap. The melt's height is fixed by an assumed volume for each oxide, which the added thickness mostly repeats.", "note": "This is one small glass. Its step scatters from glass to glass by 0.6 to 1.2 V, depending on the layer, so only the mean of many is a prediction. A state's shares are as the DFT code divides it among the atoms, and another division would give other shares.", "zero_of_the_shifts": "The blank only adds HfO₂ to HfO₂, which should shift nothing, yet its vacuum step lies 0.26 ± 0.05 V from that of the stack with no layer, for an unknown cause. So the zero of these shifts is unsure by about that much, and those from the blank were mostly more negative than the measured ones.", "threshold_shift_of_all_cells_V": {"mean": -0.662, "standard_error": 0.083, "cells": 128, "mean_from_the_stack_with_no_layer": -0.397}, "r2SCAN": {"vacuum_step_hafnia_less_silica_eV": -0.3, "slab_gap_eV": 4.137, "highest_filled_state_shares": {"O": 0.94, "Si": 0.0, "Hf": 0.05, "B": 0.0, "Ba": 0.0}, "lowest_empty_state_shares": {"O": 0.42, "Si": 0.02, "Hf": 0.52, "B": 0.0, "Ba": 0.04}, "threshold_shift_V": -1.377, "largest_force_left_eV_per_angstrom": 1.199, "dopants": {"B": {"effective_coordination_number": 2.94, "oxygen_bond_angstrom": 1.371, "share_of_its_oxygens_on_Si": 0.0, "share_of_its_oxygens_on_Hf": 0.71}, "Ba": {"effective_coordination_number": 5.3, "oxygen_bond_angstrom": 2.663, "share_of_its_oxygens_on_Si": 0.0, "share_of_its_oxygens_on_Hf": 0.8}}, "Si_O_Si_bridges": 48, "oxygens_on_one_Si": 0, "O_O_bonds": 0}, "structure_from_the_learned_potentials": {"cell_angstrom": [10.5, 10.5, 29.0], "elements": "O O O O Si O O Si Si Si O O Si O O O O Si Si O O O O O Si Si O Si O O O O O Si Si Si O Si Si Si Si O O O O O O Si O O O O O O O O O O Si Si Si O O Si O O Si O O O Si O O O Hf O O Hf O O O Hf O O Hf O Hf Hf O O O O Hf Hf Hf O O O Hf Hf O O O O O O O Hf Hf Hf Hf O O Hf Hf O O O O Hf O O Hf Hf O Hf O Hf O O O Hf O O O O O O Hf O O O O O O O O O B O O O O O O Ba B B B B O Ba B", "tags": "0100101111100111011011101001101010000000011100100110101000010000011011102121121212222122211211122112222222111111122211111211211212121212222212111111111111111111111", "positions_angstrom": [[6.782, 2.084, 7.471], [9.471, 8.415, 10.526], [2.41, 1.189, 8.268], [6.141, 0.869, 5.231], [1.215, 6.468, 11.99], [6.708, 7.78, 6.5], [5.41, 7.332, 12.285], [10.458, 0.9, 11.481], [10.333, 5.295, 9.74], [6.558, 8.412, 11.803], [2.487, 3.117, 11.969], [4.824, 8.987, 5.352], [7.979, 6.825, 6.918], [4.936, 2.058, 11.94], [4.567, 6.094, 10.027], [0.895, 6.336, 10.405], [10.348, 5.186, 8.153], [2.476, 0.317, 9.663], [8.422, 7.399, 9.818], [9.706, 1.882, 7.874], [1.394, 0.808, 10.746], [7.987, 8.437, 12.637], [8.855, 5.86, 10.202], [5.014, 4.557, 7.668], [5.261, 0.705, 11.064], [10.426, 5.354, 6.538], [1.465, 5.712, 6.086], [0.91, 3.555, 11.846], [2.172, 9.286, 9.268], [2.702, 5.34, 8.364], [0.268, 3.863, 10.382], [10.083, 3.88, 5.981], [0.054, 2.274, 12.369], [9.359, 0.531, 8.708], [7.016, 2.098, 5.858], [4.957, 0.007, 5.959], [5.346, 5.989, 5.41], [6.513, 0.741, 8.328], [1.21, 9.049, 7.992], [5.143, 7.518, 6.019], [9.977, 2.309, 6.327], [6.95, 7.858, 10.318], [10.083, 10.136, 12.425], [0.89, 4.981, 12.677], [9.336, 6.486, 6.042], [7.905, 10.429, 8.347], [3.872, 0.26, 10.42], [2.366, 6.455, 7.236], [0.948, 1.643, 5.992], [5.935, 9.929, 11.825], [6.195, 1.163, 9.84], [7.331, 5.355, 7.107], [9.486, 5.325, 16.211], [8.602, 1.874, 5.518], [4.045, 3.553, 9.896], [1.222, 7.476, 7.782], [6.362, 3.542, 5.458], [3.753, 7.246, 6.882], [2.174, 0.802, 6.672], [4.337, 6.276, 11.645], [5.979, 4.816, 6.388], [10.334, 9.829, 8.267], [5.356, 10.391, 7.557], [4.13, 4.898, 8.984], [1.809, 9.721, 6.644], [2.655, 8.991, 16.628], [4.037, 3.347, 11.508], [3.577, 0.885, 5.852], [9.375, 0.941, 10.275], [4.516, 4.738, 12.227], [9.562, 8.626, 12.138], [8.545, 7.534, 8.237], [7.67, 5.636, 21.942], [7.573, 4.488, 18.098], [2.418, 6.755, 22.239], [2.421, 7.279, 20.003], [5.919, 4.332, 20.028], [9.42, 1.503, 22.24], [9.356, 6.932, 20.049], [7.668, 8.162, 21.75], [5.958, 6.969, 20.098], [4.168, 4.171, 23.339], [4.16, 2.915, 21.756], [5.918, 8.128, 23.702], [2.418, 1.506, 22.24], [2.421, 4.426, 19.959], [5.92, 6.754, 22.234], [4.167, 9.42, 23.337], [2.421, 5.321, 23.769], [0.412, 1.875, 17.915], [2.798, 5.995, 16.36], [0.665, 8.161, 21.753], [7.679, 8.395, 19.603], [4.378, 8.402, 19.709], [4.127, 3.174, 19.77], [5.921, 5.32, 23.762], [0.666, 2.912, 21.758], [6.008, 9.489, 19.544], [5.924, 5.574, 18.483], [5.919, 1.504, 22.239], [9.419, 2.876, 23.71], [2.416, 8.128, 23.708], [5.918, 0.068, 23.765], [2.419, 0.07, 23.766], [4.168, 0.389, 21.947], [7.668, 2.912, 21.755], [5.748, 1.854, 20.018], [9.533, 5.484, 18.205], [7.637, 3.067, 19.622], [0.774, 3.055, 19.596], [4.152, 7.408, 16.045], [0.844, 4.431, 18.019], [7.6, 7.003, 18.065], [0.668, 9.417, 23.337], [7.669, 9.416, 23.336], [9.419, 0.066, 23.767], [0.211, 7.571, 12.659], [2.489, 1.872, 20.056], [4.221, 4.408, 18.099], [9.312, 0.516, 18.337], [7.984, 9.488, 17.66], [7.669, 0.387, 21.948], [2.377, 5.738, 18.355], [7.367, 8.094, 16.377], [9.418, 8.125, 23.705], [0.485, 8.198, 19.658], [9.476, 4.152, 19.734], [7.67, 4.17, 23.335], [3.129, 8.254, 14.514], [9.417, 5.319, 23.764], [1.953, 10.363, 14.794], [0.669, 4.168, 23.342], [3.404, 9.826, 18.667], [5.917, 2.879, 23.707], [4.315, 7.131, 18.124], [0.669, 0.385, 21.947], [0.67, 5.634, 21.948], [2.417, 2.879, 23.712], [9.42, 6.753, 22.235], [4.16, 8.164, 21.753], [9.502, 1.689, 20.118], [4.168, 5.638, 21.948], [7.761, 1.71, 18.173], [9.794, 0.66, 16.337], [5.614, 8.898, 16.029], [0.604, 6.906, 18.158], [3.508, 1.388, 15.836], [1.056, 9.673, 18.328], [6.321, 5.099, 15.254], [7.608, 5.095, 14.775], [8.594, 7.236, 15.13], [2.823, 6.735, 12.069], [5.973, 6.282, 16.104], [1.22, 1.951, 15.635], [5.393, 4.21, 15.064], [5.534, 0.682, 17.366], [0.282, 1.527, 16.558], [8.615, 5.863, 15.342], [2.327, 9.572, 17.884], [2.522, 9.219, 15.209], [9.382, 9.496, 19.786], [2.989, 3.888, 14.995], [2.294, 1.048, 15.447]]}, "structure_after_r2SCAN": {"cell_angstrom": [10.5, 10.5, 29.0], "elements": "O O O O Si O O Si Si Si O O Si O O O O Si Si O O O O O Si Si O Si O O O O O Si Si Si O Si Si Si Si O O O O O O Si O O O O O O O O O O Si Si Si O O Si O O Si O O O Si O O O Hf O O Hf O O O Hf O O Hf O Hf Hf O O O O Hf Hf Hf O O O Hf Hf O O O O O O O Hf Hf Hf Hf O O Hf Hf O O O O Hf O O Hf Hf O Hf O Hf O O O Hf O O O O O O Hf O O O O O O O O O B O O O O O O Ba B B B B O Ba B", "tags": "0100101111100111011011101001101010000000011100100110101000010000011011102121121212222122211211122112222222111111122211111211211212121212222212111111111111111111111", "positions_angstrom": [[6.782, 2.084, 7.471], [9.478, 8.43, 10.533], [2.41, 1.189, 8.268], [6.141, 0.869, 5.231], [1.211, 6.461, 11.989], [6.708, 7.78, 6.5], [5.396, 7.345, 12.278], [10.455, 0.916, 11.477], [10.345, 5.294, 9.745], [6.568, 8.412, 11.83], [2.481, 3.134, 11.912], [4.824, 8.987, 5.352], [7.979, 6.825, 6.918], [4.954, 2.075, 11.948], [4.544, 6.108, 10.03], [0.921, 6.34, 10.396], [10.348, 5.186, 8.153], [2.48, 0.32, 9.667], [8.434, 7.409, 9.825], [9.706, 1.882, 7.874], [1.385, 0.804, 10.736], [8.005, 8.417, 12.659], [8.873, 5.873, 10.208], [5.014, 4.557, 7.668], [5.266, 0.711, 11.081], [10.426, 5.354, 6.538], [1.465, 5.712, 6.086], [0.912, 3.564, 11.861], [2.183, 9.288, 9.261], [2.702, 5.34, 8.364], [0.267, 3.861, 10.383], [10.083, 3.88, 5.981], [0.046, 2.281, 12.373], [9.359, 0.531, 8.708], [7.016, 2.098, 5.858], [4.957, 0.007, 5.959], [5.346, 5.989, 5.41], [6.513, 0.741, 8.328], [1.21, 9.049, 7.992], [5.143, 7.518, 6.019], [9.977, 2.309, 6.327], [6.963, 7.856, 10.339], [10.088, 10.15, 12.43], [0.861, 4.995, 12.661], [9.336, 6.486, 6.042], [7.905, 10.429, 8.347], [3.867, 0.269, 10.445], [2.366, 6.455, 7.236], [0.948, 1.643, 5.992], [5.956, 9.932, 11.822], [6.184, 1.158, 9.838], [7.331, 5.355, 7.107], [10.973, 6.717, 16.882], [8.602, 1.874, 5.518], [4.086, 3.573, 9.92], [1.222, 7.476, 7.782], [6.362, 3.542, 5.458], [3.753, 7.246, 6.882], [2.174, 0.802, 6.672], [4.332, 6.287, 11.646], [5.979, 4.816, 6.388], [10.334, 9.829, 8.267], [5.356, 10.391, 7.557], [4.13, 4.898, 8.984], [1.809, 9.721, 6.644], [4.333, 10.259, 17.323], [4.034, 3.357, 11.536], [3.577, 0.885, 5.852], [9.368, 0.943, 10.274], [4.542, 4.754, 12.273], [9.571, 8.636, 12.148], [8.545, 7.534, 8.237], [9.345, 7.029, 22.72], [9.24, 5.861, 18.89], [4.093, 8.148, 23.016], [4.089, 8.65, 20.771], [7.594, 5.7, 20.835], [11.095, 2.896, 23.018], [11.036, 8.312, 20.844], [9.343, 9.555, 22.528], [7.627, 8.338, 20.872], [5.843, 5.564, 24.116], [5.835, 4.308, 22.533], [7.593, 9.52, 24.479], [4.093, 2.899, 23.018], [4.091, 5.798, 20.693], [7.595, 8.146, 23.011], [5.842, 10.813, 24.114], [4.096, 6.714, 24.546], [2.174, 3.196, 18.732], [4.351, 7.312, 17.104], [2.34, 9.554, 22.53], [9.365, 9.791, 20.396], [6.035, 9.712, 20.444], [5.815, 4.538, 20.549], [7.596, 6.712, 24.54], [2.341, 4.305, 22.535], [7.661, 10.824, 20.261], [7.604, 6.946, 19.284], [7.594, 2.897, 23.016], [11.094, 4.269, 24.488], [4.091, 9.521, 24.486], [7.593, 1.461, 24.543], [4.094, 1.463, 24.544], [5.843, 1.782, 22.724], [9.343, 4.305, 22.532], [7.431, 3.216, 20.79], [11.175, 6.843, 18.929], [9.311, 4.442, 20.4], [2.45, 4.44, 20.369], [5.833, 8.567, 16.664], [2.485, 5.785, 18.743], [9.339, 8.415, 18.873], [2.343, 10.81, 24.115], [9.344, 10.809, 24.113], [11.094, 1.459, 24.544], [0.227, 7.584, 12.658], [4.172, 3.252, 20.852], [5.938, 5.743, 18.852], [10.988, 1.91, 19.09], [9.639, 10.928, 18.413], [9.344, 1.78, 22.726], [4.029, 7.104, 19.108], [9.034, 9.495, 17.177], [11.093, 9.518, 24.482], [2.157, 9.558, 20.426], [11.147, 5.545, 20.48], [9.345, 5.563, 24.113], [4.886, 9.597, 15.192], [11.092, 6.712, 24.542], [3.947, 11.796, 15.545], [2.344, 5.561, 24.119], [5.104, 11.133, 19.354], [7.592, 4.272, 24.484], [5.955, 8.414, 18.857], [2.344, 1.778, 22.725], [2.346, 7.027, 22.726], [4.092, 4.272, 24.49], [11.095, 8.146, 23.013], [5.835, 9.557, 22.53], [11.166, 3.081, 20.883], [5.842, 7.031, 22.725], [9.451, 3.113, 18.915], [11.586, 2.025, 17.105], [7.25, 10.177, 16.821], [2.253, 8.25, 18.932], [5.41, 3.03, 16.391], [2.766, 10.959, 19.05], [7.81, 6.967, 15.856], [9.023, 6.508, 15.428], [10.058, 8.609, 15.744], [2.826, 6.746, 12.127], [7.774, 7.662, 17.062], [3.082, 3.282, 16.505], [6.531, 6.899, 15.381], [7.229, 2.015, 18.163], [2.097, 2.846, 17.379], [10.108, 7.248, 16.008], [4.024, 10.847, 18.577], [4.349, 10.574, 15.933], [11.074, 10.884, 20.525], [4.423, 5.381, 15.586], [4.217, 2.498, 16.179]]}, "run_times": ["melt and quench of 2 cells with the learned potential PET-MAD, 64 runs (163 atoms): 2,264 to 5,945 s each on 4 vCPUs (AMD EPYC, Intel Xeon).", "r²SCAN relaxation, 128 runs (163 atoms): 100 to 1,123 s each on 16 vCPUs (AMD EPYC, Intel Xeon).", "HSE06 single point, 4 runs (163 atoms): 363 to 443 s each on 16 vCPUs (AMD EPYC)."]}